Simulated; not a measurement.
{"formula": "YPtGa", "space_group": "Pnma", "property": "surface energy and work function", "of": {"face": "(1 0 0)", "termination": "Y, with Ga at 1.14 Å beneath it as cut"}, "method": {"name": "r²SCAN on a slab", "program": "dft", "known_error": "In our r²SCAN tests, work functions were 0.2 eV too low on average and up to 0.7 (37 faces of 16 crystals), and five elements' mean surface energies within 21% of measurement; compounds' are untested."}, "notes": ["The surface stress is rough: in our test on one face of a metal, it went from 0.8 to 1.9 N/m with the mesh and the thickness.", "The cut parts a slightly buckled plane of atoms, and a face that ends in the whole plane can have very different values.", "The cut breaks 17.9 Y–Ga (3.07 to 3.15 Å), 17.9 Y–Pt (3.11 to 3.40 Å), 6.0 Pt–Ga (2.75 Å) and 6.0 Y–Y (3.55 Å) bonds per nm², for the two new faces together.", "The slab is bare and stoichiometric. A learned potential (PET-OMat) chose its cut and starting positions, from which r²SCAN relaxed it. A reconstruction may have been missed, and no other thickness was tried.", "The values leave out spin–orbit coupling."], "caution": "The crystal's structure or ground state is in some doubt; see the notes after the results.", "structure": {"cell": {"a": 6.942, "b": 4.419, "c": 7.605}, "sites": [["Y", "4c", 0.0126, 0.25, 0.2008], ["Pt", "4c", 0.281, 0.25, 0.9052], ["Ga", "4c", 0.1761, 0.25, 0.5777]], "relaxed_in": "r²SCAN", "starting_structure": "a calculated one from the Materials Project", "slab": {"atoms": 24, "thickness_A": 13.9, "surface_cell": {"a": 4.42, "b": 7.61, "gamma": 90.0}}}, "values": {"surface_energy_J_per_m2": 1.45, "work_function_eV": 2.72, "tensile_surface_stress_averaged_over_directions_N_per_m": 0.8, "outer_atoms_move_out_from_slab_middle_A": {"Y": -0.29}}, "ground_state": {"method": "r²SCAN", "program": "dft", "energy_above_hull_meV_per_atom": 0, "magnetic_order": "none"}, "notes_on_the_results": {"notes": ["The remaining notes are on the crystal's structure and ground state.", "Learned potentials relaxed some other structures of this formula and put them higher, and DFT didn't calculate them, so one may still be lower."]}, "run_times": {"this_property": ["The learned potential PET-OMat, first guess at the structure, which DFT may not use (12 atoms): 11 s on 4 vCPUs (AMD EPYC).", "The learned potential PET-OMat, screening and relaxations of candidate slabs, 3 runs (at most 112 atoms): from 38 s (1 face) to 3.0 min (13 faces) on 16 vCPUs, summing to 4.6 min.", "r²SCAN relaxation in a fixed cell, 3 runs (cell with vacuum): from 27 s (24 atoms, 45 k-points, 5 steps) to 66 s (36 atoms, 36 k-points, 5 steps) on 16 vCPUs (AMD EPYC), summing to 2.4 min.", "r²SCAN single point, 6 runs: from 18 s (12 atoms, 936 k-points) to 79 s (24 atoms, 104 k-points, cell with vacuum) on 16 vCPUs, summing to 4.1 min.", "Together these used 3.0 vCPU-hours.", "These runs were for 3 cuts of its faces together."]}}